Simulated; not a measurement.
{"formula": "Pt2Ga2Al", "space_group": "P-3m1", "property": "plasma frequency and Fermi velocity", "method": {"name": "r²SCAN", "program": "The DFT code and BoltzTraP2 26.3.1", "known_error": "In our tests on 28 metals, its plasma frequencies missed the measured ones by 13% in the median and were mostly too high, most of all in the magnets Fe and FeSn, at 1.7 and 2.6 times the measured."}, "notes": ["BoltzTraP2 interpolated the bands from 306 irreducible k-points. The sums over the Fermi surface are at 300 K, without spin–orbit coupling. The plasma frequency is Drude's, unscreened. All electrons are taken to have one mean free path λ, which isn't calculated. Correlations that make electrons heavier are left out."], "structure": {"cell": {"a": 4.245, "c": 5.178}, "sites": [["Pt", "2d", "1/3", "2/3", 0.1607], ["Ga", "2d", "1/3", "2/3", 0.6443], ["Al", "1a", 0, 0, 0]], "relaxed_in": "r²SCAN", "starting_structure": "a calculated one from the Alexandria database"}, "values": {"plasma_frequency_eV": 5.59, "rms_fermi_velocity_1e5_m_per_s": 10.5, "resistivity_times_mean_free_path_1e-16_ohm_m2": 16.6, "lowest_plasma_frequency_eV": 4.72, "highest_plasma_frequency_eV": 5.98, "resistivity_times_mean_free_path_along_best_axis_1e-16_ohm_m2": 14.5, "resistivity_times_mean_free_path_along_worst_axis_1e-16_ohm_m2": 23.4}, "ground_state": {"method": "r²SCAN", "program": "dft", "energy_above_hull_meV_per_atom": 29, "magnetic_order": "none"}, "notes_on_the_results": {"notes": ["The plasma frequency is 5.98 eV in the ab plane and 4.72 along c, with a root mean square of 5.59. On their own k-mesh, these sums have 0.18 states per eV and atom at the Fermi level.", "The resistivity times λ is 14.5 × 10⁻¹⁶ Ω m² in the ab plane and 23.4 along c, with a harmonic mean of 16.6."]}, "run_times": {"this_property": ["r²SCAN single point with band energies, 3 runs (5 atoms, 486 k-points): from 11 s (bands at 101 k-points) to 15 s (bands at 320 k-points) on 4 vCPUs (AMD EPYC), summing to 39 s.", "BoltzTraP2, band interpolation and Boltzmann transport, 2 runs (5 atoms): 6 s (3 bands, 101 irreducible k-points) and 7 s (4 bands, 306 irreducible k-points) on 4 vCPUs (AMD EPYC).", "Together these used 3.5 vCPU-minutes."]}}